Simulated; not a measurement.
{"formula": "CuGeF6", "space_group": "P2_1/c", "property": "band gap", "method": {"name": "HSE06, without phonons or spin–orbit coupling", "program": "dft", "known_error": "In our tests on 44 magnetic insulators of 3d metals, HSE06 missed the measured gap, mostly an edge of absorption, by 0.7 eV on average, and was usually too wide."}, "notes": ["Whether the gap is direct is left open, since the calculated cell is nearly 2 copies of a smaller one, whose bands it folds together.", "Excitations within a partly filled d shell can absorb light far below this gap.", "The remaining notes are on the crystal's structure and ground state.", "r²SCAN can choose the wrong magnetic order, or give one to a crystal that really has none."], "caution": "The crystal's structure or ground state is in some doubt; see the notes after the results.", "values": {"band_gap_eV": 4.61, "gap_type": null, "least_direct_gap_eV": null, "sizes_of_the_largest_moments_within_atomic_spheres_μB": {"Cu": 0.85}}, "structure": {"cell": {"a": 4.851, "b": 8.288, "c": 9.094, "beta": 95.29}, "sites": [["Cu", "4e", 0.2482, 0.0751, 0.2503], ["Ge", "4e", 0.2504, 0.7498, 0.4996], ["F", "4e", 0.0712, 0.2402, 0.1227], ["F", "4e", 0.1025, 0.6038, 0.1085], ["F", "4e", 0.1161, 0.5922, 0.6148], ["F", "4e", 0.3835, 0.592, 0.8841], ["F", "4e", 0.3973, 0.6037, 0.3902], ["F", "4e", 0.4286, 0.2402, 0.3787]], "relaxed_in": "r²SCAN", "starting_structure": "a calculated one from the Alexandria database"}, "ground_state": {"method": "r²SCAN", "program": "dft", "energy_above_hull_meV_per_atom": 11, "band_gap_eV": 1.16, "magnetic_order": "ferromagnetic", "kind_of_order_is_decided_in_this_method": false}, "notes_on_the_results": {"notes": ["The remaining notes are on the crystal's structure and ground state.", "The crystal's structure is within 0.1 Å of space group C2/c.", "The crystal's relaxation began in space group P-31c with 16 atoms in the primitive cell, and didn't keep that symmetry.", "The crystal lies 11 meV per atom above another structure of this formula, one built by analogy with a form of CuSnF₆, in space group P-1.", "The magnetic order is undecided, since the lowest states are too close to rank with confidence.", "The gap depends on the order: in r²SCAN and on the same k-points, another state, with opposed spins and no net moment, has a gap that is 0.11 eV wider."]}, "run_times": {"this_property": ["HSE06 single point with band energies (32 atoms, 24 k-points, bands at 4 k-points, spin-polarised): 82 s on 16 vCPUs (AMD EPYC)."]}}